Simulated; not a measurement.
{"formula": "BaGeF6", "space_group": "R-3m", "property": "surface energy and band edges", "of": {"face": "(1 1 -2 0)", "termination": "2 F, with BaGeF2 at 1.25 Å beneath it as cut"}, "method": {"name": "r²SCAN on a slab, with HSE06 for the band edges that are marked so", "program": "dft", "known_error": "In our tests on ten faces, ionisation energies were on average 0.4 eV off in HSE06 and 0.8 in r²SCAN, and up to 1.1 and 1.7 too low (MgO), and seven faces' affinities 0.3 and 0.4 eV off on average, and up to 0.9 and 1.2; the surface energy is untested."}, "notes": ["The cut breaks 13.3 Ba–F (2.79 Å) bonds per nm², for the two new faces together.", "The slab is bare and stoichiometric. A learned potential (PET-OMat) chose its cut and starting positions, from which r²SCAN relaxed it, with its middle held. A reconstruction may have been missed.", "The remaining notes are on the crystal's structure and ground state.", "The gap of a halide in r²SCAN is typically 25 to 35% too narrow, by our tests."], "caution": "Some of these results are doubtful; see the notes after them.", "structure": {"cell": {"a": 7.341, "c": 7.107}, "sites": [["Ba", "3a", 0, 0, 0], ["Ge", "3b", 0, 0, 0.5], ["F", "18h", 0.1137, 0.8863, 0.6515]], "relaxed_in": "r²SCAN", "starting_structure": "a measured one from the Crystallography Open Database", "slab": {"atoms": 40, "thickness_A": 18.4, "surface_cell": {"a": 4.86, "b": 6.36, "gamma": 102.6}}}, "values": {"surface_energy_J_per_m2": 0.31, "ionisation_energy_eV": 9.56, "electron_affinity_eV": 2.49, "ionisation_energy_hse06_eV": 10.73, "electron_affinity_hse06_eV": 2.16, "gap_at_face_eV": 7.07, "tensile_surface_stress_averaged_over_directions_N_per_m": 0.7, "outer_atoms_move_out_from_slab_middle_A": {"F": 0.01}}, "ground_state": {"method": "r²SCAN", "program": "dft", "energy_above_hull_meV_per_atom": 0, "magnetic_order": "none"}, "notes_on_the_results": {"notes": ["The gap is wider than any in our tests, so the band edges may be off by more than in those."]}, "run_times": {"this_property": ["The learned potential PET-OMat, first guess at the structure, which DFT may not use (8 atoms): 15 s on 4 vCPUs (AMD EPYC).", "The learned potential PET-OMat, screening and relaxations of candidate slabs, 3 runs (at most 128 atoms): from 49 s (1 face) to 7.3 min (12 faces) on 16 vCPUs, summing to 9.1 min.", "r²SCAN relaxation in a fixed cell, 6 runs (cell with vacuum): from 11 s (24 atoms, 12 k-points, 5 steps) to 34 s (40 atoms, 9 k-points, 5 steps) on 16 vCPUs (AMD EPYC), summing to 2.4 min.", "r²SCAN single point, 7 runs: from 9 s (8 atoms, 108 k-points) to 38 s (40 atoms, 4 k-points, cell with vacuum) on 4 vCPUs (AMD EPYC), summing to 2.4 min.", "r²SCAN single point, 5 runs (cell with vacuum): from 11 s (32 atoms, 15 k-points) to 20 s (64 atoms, 9 k-points) on 16 vCPUs (AMD EPYC), summing to 78 s.", "r²SCAN single point with band energies, 3 runs (cell with vacuum): from 37 s (48 atoms, 15 k-points, bands at 22 k-points) to 42 s (64 atoms, 9 k-points, bands at 16 k-points) on 16 vCPUs (AMD EPYC), summing to 2.0 min.", "r²SCAN single point with band energies, 2 runs (8 atoms, bands at 1 k-point): 7 s (54 k-points) and 7 s (80 k-points) on 4 vCPUs (AMD EPYC).", "HSE06 single point (8 atoms, 54 k-points): 9 s on 16 vCPUs (AMD EPYC).", "HSE06 single point, 3 runs (cell with vacuum): from 1.8 min (24 atoms, 6 k-points) to 8.4 min (40 atoms, 4 k-points) on 16 vCPUs (AMD EPYC), summing to 14 min.", "Together these used 7.8 vCPU-hours.", "These runs were for 3 cuts of its faces together."]}}